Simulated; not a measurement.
{"formula": "Ba2HoTaO6", "space_group": "I4/m", "property": "shifts of the vibrations at Γ with pressure", "method": {"name": "harmonic modes at Γ, from force constants by perturbation theory in r²SCAN, in cells with 2% less and more volume, with the shape and atoms relaxed", "program": "Our DFT code, with our own scripts for the modes and their slopes", "known_error": "In our tests on 14 insulators without moments, half of 62 measured slopes, all under 10 cm⁻¹ per GPa, were met within 0.4, and nine in ten within 1.1."}, "notes": ["A Grüneisen parameter is −d ln ν/d ln V, and a slope is that times the frequency over the bulk modulus, both at zero pressure and 0 K.", "Under 50 cm⁻¹ neither a Grüneisen parameter nor a slope counts as a value, since a small error in the forces can change them much.", "In our tests, two codes' Grüneisen parameters differed by up to 0.15 for lines above 170 cm⁻¹, and mostly by up to 0.4 for those from 90 to 150, and none under 90 was compared. For a line near 90 cm⁻¹ that pressure softens fast, they were −5.9 and −4.4.", "Polar modes are taken at their transverse frequencies.", "Our tests of these vibrations against measurement had no crystal with a partly filled 4f shell in the core.", "The values leave out spin–orbit coupling.", "The remaining notes are on the crystal's structure and ground state.", "Ho is calculated as trivalent, with its 4f electrons held in the core, so their moment and levels are left out. Its PAW file is pslibrary's, regenerated with an added f projector that was set by agreement with VASP.", "The gap in r²SCAN is usually too narrow, but the 4f levels that are left out, above all Pr's and Tb's, can really lie inside a wide gap, and make the real one narrower still.", "With spin–orbit coupling a gap in r²SCAN is usually too narrow, so it needn't be nearer the real one than the gap without.", "The ground state's values with spin–orbit coupling are our DFT code's without it, plus the changes that VASP finds in r²SCAN, since our DFT code can't add it with our PAW files that hold 4f electrons in the core."], "caution": "The crystal's structure or ground state is in some doubt; see the notes after the results.", "structure": {"cell": {"a": 5.954, "c": 8.454}, "sites": [["Ba", "4d", 0, 0.5, 0.25], ["Ho", "2a", 0, 0, 0], ["Ta", "2b", 0, 0, 0.5], ["O", "4e", 0, 0, 0.2638], ["O", "8h", 0.2423, 0.2856, 0]], "relaxed_in": "r²SCAN", "starting_structure": "a calculated one from the Materials Project"}, "values": {"highest_mode_slope_cm-1_per_GPa": 6.2, "highest_mode_gruneisen_parameter": 1.14, "least_gruneisen_parameter_of_modes_from_50_cm-1": 0.4, "modes": [{"frequency_cm-1": 24, "symmetry": "Eg", "allowed_in": "Raman", "gruneisen_parameter": null, "slope_cm-1_per_GPa": null, "kinetic_energy_and_motion": "O 99%"}, {"frequency_cm-1": 97, "symmetry": "Ag", "allowed_in": "Raman", "gruneisen_parameter": 9.9, "slope_cm-1_per_GPa": 6.4, "kinetic_energy_and_motion": "O 100%"}, {"frequency_cm-1": 101, "symmetry": "Eu", "allowed_in": "infrared", "gruneisen_parameter": 4.7, "slope_cm-1_per_GPa": 3.2, "kinetic_energy_and_motion": "Ba 59%, O 20%"}, {"frequency_cm-1": 101, "symmetry": "Eg", "allowed_in": "Raman", "gruneisen_parameter": 3.3, "slope_cm-1_per_GPa": 2.2, "kinetic_energy_and_motion": "Ba 99%"}, {"frequency_cm-1": 104, "symmetry": "Bg", "allowed_in": "Raman", "gruneisen_parameter": 3.7, "slope_cm-1_per_GPa": 2.5, "kinetic_energy_and_motion": "Ba 99%"}, {"frequency_cm-1": 106, "symmetry": "Au", "allowed_in": "infrared", "gruneisen_parameter": 5.4, "slope_cm-1_per_GPa": 3.8, "kinetic_energy_and_motion": "Ba 60%, O 18%"}, {"frequency_cm-1": 173, "symmetry": "Eu", "allowed_in": "infrared", "gruneisen_parameter": 1.3, "slope_cm-1_per_GPa": 1.5, "kinetic_energy_and_motion": "Ho 57%, O 38%"}, {"frequency_cm-1": 176, "symmetry": "Au", "allowed_in": "infrared", "gruneisen_parameter": 1.88, "slope_cm-1_per_GPa": 2.2, "kinetic_energy_and_motion": "Ho 59%, O 37%"}, {"frequency_cm-1": 205, "symmetry": "Eu", "allowed_in": "infrared", "gruneisen_parameter": 0.68, "slope_cm-1_per_GPa": 0.9, "kinetic_energy_and_motion": "O 97%"}, {"frequency_cm-1": 211, "symmetry": "Bu", "allowed_in": "neither Raman nor infrared", "gruneisen_parameter": 1.19, "slope_cm-1_per_GPa": 1.7, "kinetic_energy_and_motion": "O 100%"}, {"frequency_cm-1": 245, "symmetry": "Au", "allowed_in": "infrared", "gruneisen_parameter": 0.71, "slope_cm-1_per_GPa": 1.2, "kinetic_energy_and_motion": "Ta 57%, O 33%"}, {"frequency_cm-1": 246, "symmetry": "Eu", "allowed_in": "infrared", "gruneisen_parameter": 0.81, "slope_cm-1_per_GPa": 1.3, "kinetic_energy_and_motion": "Ta 56%, O 33%"}, {"frequency_cm-1": 384, "symmetry": "Eg", "allowed_in": "Raman", "gruneisen_parameter": 0.4, "slope_cm-1_per_GPa": 1.0, "kinetic_energy_and_motion": "O 99%"}, {"frequency_cm-1": 386, "symmetry": "Bg", "allowed_in": "Raman", "gruneisen_parameter": 0.53, "slope_cm-1_per_GPa": 1.4, "kinetic_energy_and_motion": "O 99%"}, {"frequency_cm-1": 527, "symmetry": "Eu", "allowed_in": "infrared", "gruneisen_parameter": 1.77, "slope_cm-1_per_GPa": 6.2, "kinetic_energy_and_motion": "O 99%; stretches Ta–O"}, {"frequency_cm-1": 530, "symmetry": "Au", "allowed_in": "infrared", "gruneisen_parameter": 1.85, "slope_cm-1_per_GPa": 6.5, "kinetic_energy_and_motion": "O 99%; stretches Ta–O"}, {"frequency_cm-1": 580, "symmetry": "Ag", "allowed_in": "Raman", "gruneisen_parameter": 2.01, "slope_cm-1_per_GPa": 7.8, "kinetic_energy_and_motion": "O 100%; stretches Ta–O"}, {"frequency_cm-1": 581, "symmetry": "Bg", "allowed_in": "Raman", "gruneisen_parameter": 2.01, "slope_cm-1_per_GPa": 7.8, "kinetic_energy_and_motion": "O 100%; stretches Ta–O"}, {"frequency_cm-1": 822, "symmetry": "Ag", "allowed_in": "Raman", "gruneisen_parameter": 1.14, "slope_cm-1_per_GPa": 6.2, "kinetic_energy_and_motion": "O 100%; stretches Ta–O"}], "bulk_modulus_GPa": 150, "percent_change_of_axes_for_1_percent_of_volume": {"a": 0.36, "c": 0.29}}, "ground_state": {"method": "r²SCAN", "program": "our DFT code", "energy_above_hull_meV_per_atom": 0, "magnetic_order_without_4f_moments": "none"}, "notes_on_the_results": {"notes": ["A separate calculation of its harmonic spectrum, by frozen waves, found no imaginary mode at its own wavevectors.", "The remaining notes are on the crystal's structure and ground state.", "The ground state's band edges weren't searched for again with spin–orbit coupling, so its gap with that may be too wide."]}, "run_times": {"this_property": ["Our DFT code, r²SCAN relaxation in a fixed cell, 5 runs (10 atoms, 245 k-points): from 7 s (1 step) to 35 s (4 steps) on 16 vCPUs (AMD EPYC), summing to 75 s.", "Our DFT code, r²SCAN DFPT Γ-point phonons with their ground state, 3 runs (10 atoms, 4×4×4 k-mesh): 85 s to 1.9 min each on 16 vCPUs (Intel Xeon), summing to 5.2 min.", "Together these used 1.7 vCPU-hours."]}}